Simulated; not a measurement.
{"formula": "RaY2NiO5", "space_group": "Immm", "property": "refractive index and optical absorption", "method": {"name": "r²SCAN+U by independent particles, moved to HSE06's gap, without excitons, local fields, phonons or spin–orbit coupling", "program": "dft", "known_error": "We have no test on magnets, and in our tests on 54 other crystals with direct gaps over 1.2 eV, it missed the refractive index measured below the gap by 3% on average."}, "notes": ["In a magnet one shift for all transitions is crude, and those within an ion's own shell, which colour many such crystals, are missing.", "The onsets share the error of HSE06's gap. In our tests on 44 magnetic insulators of 3d metals, HSE06 missed the measured gap, mostly an edge of absorption, by 0.7 eV on average, and was usually too wide.", "The remaining notes are on the crystal's structure and ground state.", "Nearly all the compounds of Ra from which the hull is built are copies of like elements' compounds, so a missing competing phase is likelier than usual.", "In our tests on oxides of divalent Mn or Ni, the gap in r²SCAN with a U was mostly too narrow, by up to 1.8 eV.", "r²SCAN+U can choose the wrong magnetic order, or give one to a crystal that really has none."], "caution": "Some of these results are doubtful; see the notes after them.", "structure": {"cell": {"a": 3.798, "b": 5.823, "c": 11.377}, "sites": [["Ra", "2a", 0, 0, 0], ["Y", "4j", 0.5, 0, 0.2966], ["Ni", "2c", 0.5, 0.5, 0], ["O", "2d", 0.5, 0, 0.5], ["O", "8l", 0, 0.2372, 0.3491]], "relaxed_in": "r²SCAN+U (U = 2.4 eV on Ni)", "starting_structure": "a guess, made by putting other elements into another crystal's structure, with its cell estimated from like compounds, by learned potentials and a fit to DFT's volumes"}, "values": {"refractive_index_at_long_wavelengths": 2.03, "electronic_permittivity": 4.11, "refractive_index_at_589_nm": 2.07, "refractive_index_at_589_nm_by_polarisation": {"along a": 2.06, "along b": 2.05, "along c": 2.09}, "birefringence_at_long_wavelengths": 0.037, "birefringence_at_589_nm": 0.041, "abbe_number": 37, "onset_of_direct_absorption_at_1_per_μm_eV": 4.62, "onset_above_band_gap_eV": 0.67, "onset_of_direct_absorption_at_10_per_μm_eV": 5.0, "direct_absorption_at_589_nm_per_μm": 0, "efficiency_of_an_ideal_solar_cell_0.5_μm_thick_by_direct_absorption_percent": 0.0}, "ground_state": {"method": "r²SCAN+U", "program": "dft", "energy_above_hull_meV_per_atom": 0, "magnetic_order": "antiferromagnetic"}, "notes_on_the_results": {"notes": ["Every transition is moved up by 0.89 eV, which makes the least direct gap 4.14 eV, as in HSE06. The band gap in HSE06 is 3.95 eV, and without phonons nothing is absorbed between the two.", "The transition across r²SCAN+U's least direct gap is forbidden or nearly so: its Kane energy 2|p|²/m is under 0.01 eV. The first transition at that point whose mean Kane energy is 1 eV or more lies 2.11 eV higher.", "Direct absorption that is under 1 per μm, but can still matter in a thick piece, begins at the least direct gap of 4.14 eV.", "Some polarisation reaches 1 per μm at 4.52 eV, and at 4.79 eV all of them do, a spread of 0.27 eV. By axis, it is first reached at 4.53 eV along a, 4.79 eV along b and 4.59 eV along c. In between, the strongest absorption falls back to 1.4 per μm, at 4.74 eV.", "Up to 11 eV, the mean ε₂, smoothed by 0.1 eV, has peaks of 1.5 at 5.1 eV and 6.4 at 9.5 eV.", "The order of its spins splits polarisations that the given structure makes alike, so the spread of the onsets is unsure, and the birefringence may owe something to that order."]}, "run_times": {"this_property": ["HSE06 single point with band energies (18 atoms, 30 k-points, bands at 5 k-points, spin-polarised): 48 s on 32 vCPUs (Intel Xeon).", "r²SCAN+U single point with independent-particle optics, 2 runs (18 atoms, 200 k-points, spin-polarised): 38 s (1 k-point for the optics, 69 empty bands) and 12 min (95 empty bands, k·p interpolation between the k-points) on 16 vCPUs.", "Together these used 3.9 vCPU-hours."]}}